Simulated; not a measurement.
{"formula": "Sc2AuZn", "space_group": "P4/mmm", "property": "surface energy and work function", "of": {"face": "(1 0 0)", "terminations": ["ScZn, with ScAu at 2.36 Å beneath it as cut", "ScAu, with ScZn at 2.36 Å beneath it as cut"]}, "method": {"name": "r²SCAN on a slab", "program": "dft", "known_error": "In our r²SCAN tests, work functions were 0.2 eV too low on average and up to 0.7 (37 faces of 16 crystals), and five elements' mean surface energies within 21% of measurement; compounds' are untested."}, "notes": ["The surface stress is rough: in our test on one face of a metal, it went from 0.8 to 1.9 N/m with the mesh and the thickness.", "The cut breaks 12.5 Au–Zn (3.34 Å), 12.5 Sc–Au (2.91 Å), 12.5 Sc–Sc (3.34 Å) and 12.5 Sc–Zn (2.91 Å) bonds per nm², for the two new faces together.", "The slab's two sides differ, so its energy and stress are their means, and any pair of numbers is in the order of the terminations.", "The slab is bare and stoichiometric. A learned potential (PET-OMat) chose its cut and starting positions, from which r²SCAN relaxed it, with its middle held. A reconstruction may have been missed, and no other thickness was tried.", "The values leave out spin–orbit coupling."], "caution": "The crystal's structure or ground state is in some doubt; see the notes after the results.", "values": {"mean_surface_energy_J_per_m2": 1.37, "work_function_eV": [3.91, 3.85], "mean_tensile_surface_stress_averaged_over_directions_N_per_m": 1.5, "outer_atoms_move_out_from_slab_middle_A": [{"Sc": 0.02, "Zn": -0.04}, {"Sc": 0.08, "Au": -0.22}]}, "structure": {"cell": {"a": 4.728, "c": 3.377}, "sites": [["Sc", "2e", 0, 0.5, 0.5], ["Au", "1a", 0, 0, 0], ["Zn", "1c", 0.5, 0.5, 0]], "relaxed_in": "r²SCAN", "starting_structure": "a calculated one from the Open Quantum Materials Database", "slab": {"atoms": 12, "thickness_A": 14.2, "surface_cell": {"a": 3.38, "b": 4.73, "gamma": 90.0}}}, "ground_state": {"method": "r²SCAN", "program": "dft", "energy_above_hull_meV_per_atom": 0, "magnetic_order": "none"}, "notes_on_the_results": {"notes": ["The remaining notes are on the crystal's structure and ground state.", "Learned potentials relaxed some other structures of this formula and put them higher, and DFT didn't calculate them, so one may still be lower."]}, "run_times": {"this_property": ["The learned potential PET-OMat, first guess at the structure, which DFT may not use (4 atoms): 19 s on 4 vCPUs (AMD EPYC).", "The learned potential PET-OMat, screening and relaxations of candidate slabs, 3 runs (at most 112 atoms): from 25 s (1 face) to 1.7 min (13 faces) on 16 vCPUs, summing to 2.6 min.", "r²SCAN relaxation in a fixed cell, 3 runs (cell with vacuum, 4 steps): from 13 s (12 atoms, 88 k-points) to 55 s (20 atoms, 66 k-points) on 16 vCPUs, summing to 86 s.", "r²SCAN single point, 4 runs: from 27 s (4 atoms, 2,880 k-points) to 2.7 min (12 atoms, 192 k-points, cell with vacuum) on 4 vCPUs (Intel Xeon), summing to 5.1 min.", "r²SCAN single point, 2 runs (20 atoms, 144 k-points, cell with vacuum): 53 to 83 s each on 16 vCPUs (Intel Xeon).", "Together these used 2.0 vCPU-hours.", "These runs were for 3 cuts of its faces together."]}}